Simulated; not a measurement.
{"formula": "CrNi3Rh12", "space_group": "P4/mmm", "property": "magnetic ground state among collinear orders", "method": {"name": "r²SCAN", "program": "dft", "known_error": "On metals of V to Ni other than oxides and halides in our tests, it told rightly whether a magnet has a net moment or is an antiferromagnet in 82 of 96, made strong magnets' net moments 14% too large on average, and gave moments to 13 of 22 that have no magnetic order. Its competing phases and elements may have used any of our builds. Put on one zero, their energies agreed within 0.13 meV per atom in nine of ten, but about one magnetic run in fifty ended in another state."}, "notes": ["The moments are spins alone, and a site's is that within a sphere whose radius is about 0.4 of its atom's shortest bond.", "A label such as Ni1 counts that element's sites, in the structure's order.", "Moments that are too large can reverse the polarisation's sign, as they do in iron.", "r²SCAN puts the magnetic metals Cr, Fe and Co too low in energy beside many of their compounds, so one that has been made can seem unstable, most of all where that element is among its competing phases.", "In our tests r²SCAN made most magnetic metals' net moments too large, a few by over half. A weak moment can be several times too large, and even a large one may not be real."], "caution": "Some of these results are doubtful; see the notes after them.", "structure": {"cell": {"a": 3.756, "c": 15.012}, "sites": [["Cr", "1a", 0, 0, 0], ["Ni", "1b", 0, 0, 0.5], ["Ni", "2g", 0, 0, 0.2522], ["Rh", "1c", 0.5, 0.5, 0], ["Rh", "1d", 0.5, 0.5, 0.5], ["Rh", "2h", 0.5, 0.5, 0.2504], ["Rh", "4i", 0, 0.5, 0.1261], ["Rh", "4i", 0, 0.5, 0.3756]], "relaxed_in": "r²SCAN", "starting_structure": "a calculated one from the Alexandria database"}, "values": {"magnetic_order": "ferrimagnetic", "kind_of_order_is_decided_in_this_method": true, "net_moment_μB_per_formula_unit": 5.62, "magnetisation_T": 0.31, "site_moments_μB": {"Cr": -2.64, "Ni1": 1.02, "Ni2": 0.98, "Rh1": 0.28, "Rh2": 0.58, "Rh3": 0.53, "Rh4": 0.39, "Rh5": 0.59}, "spin_polarisation_at_fermi_level_percent": -30, "list_of_orders": [{"order": "the ground state's order (spins opposed in none of the Ni1–Ni2 pairs at 3.70 Å, none of the Cr–Cr pairs at 3.75 Å and all of the Cr–Ni2 pairs at 3.80 Å)", "energy_meV_per_magnetic_atom": -69}, {"order": "parallel spins", "energy_meV_per_magnetic_atom": 0}, {"order": "spins opposed in half of the Ni1–Ni2 pairs at 3.70 Å, none of the Cr–Cr pairs at 3.75 Å and half of the Cr–Ni2 pairs at 3.80 Å", "energy_meV_per_magnetic_atom": 26}, {"order": "spins opposed in all of the Ni1–Ni2 pairs at 3.70 Å, all of the Cr–Cr pairs at 3.75 Å and none of the Cr–Ni2 pairs at 3.80 Å", "energy_meV_per_magnetic_atom": 42}]}, "ground_state": {"method": "r²SCAN", "program": "dft", "energy_above_hull_meV_per_atom": 13}, "notes_on_the_results": {"notes": ["By their coarse meshes of k-points, the list's energies can be several meV off.", "The polarisation is averaged over about 0.1 eV, and is negative since it favours the minority spin.", "Spins are parallel out to 3.76 Å, and opposed in all of the Cr–Ni2 pairs at 3.79 Å and in none of the Ni1–Ni2 pairs at 5.29 Å.", "This is the lowest state found from 15 collinear starts. The list's distances and energies, per Cr or Ni atom, are from rougher runs with fewer k-points, on the structure relaxed from parallel spins. With the two compared states relaxed and with the full k-points, this state lies 70 meV per Cr or Ni atom below parallel spins. The list leaves out further states, from +73 up."]}}